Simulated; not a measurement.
{"material": "amorphous SiO₂/largely crystalline HfO₂ with an oxide layer of 75% Mo and 25% In", "family": "dipole layers between amorphous silica and largely crystalline hafnia", "design": {"dopant": "Mo", "codopant": "In", "share": 25}, "added_cations_1e14_per_cm2": {"In": 1.81, "Mo": 5.44}, "method": "Learned potentials made this structure. NEP89 quenched the two films, and PET-MAD relaxed them, and then, with every mass set to 25 u, melted the middle of the stack at 5000 K, held it at 3200 K for 4.5 ps, cooled it to 1400 K in 9 ps and then to 100 K, and relaxed it. r²SCAN at 500 eV (PAW, Γ point, dipole correction) then relaxed it for up to 12 steps, towards 0.12 eV/Å. Atoms tagged 0 stayed where the potentials put them, and those tagged 2 moved as one body. The undoped stacks' and crystalline oxides' values were calculated beforehand in the DFT code, with the same PAW files. A threshold shift is the vacuum step of a blank, which is the same stack with a layer of HfO₂, less this stack's.", "check_against_measurements": "This method missed its check: for six elements, differences between mean shifts were 0.32 V off, where 0.25 was allowed and predicting no change gives 0.44. That supports a large change's direction, and not its size. The other quantities are unchecked. No measured shift was compared for In. No measured shift was compared for Mo.", "limits": "There is no silicon channel, gate metal or fixed charge, and the layer was put at the interface by hand. The potentials have no explicit long-range electrostatics. PET-MAD's energies favour large dipoles more than r²SCAN's do, so it probably exaggerates differences between layers. The slab's free faces can set its gap. The melt's height is fixed by an assumed volume for each oxide, which the added thickness mostly repeats.", "note": "This is one small glass. Its step scatters from glass to glass by 0.6 to 1.2 V, depending on the layer, so only the mean of many is a prediction. A state's shares are as the DFT code divides it among the atoms, and another division would give other shares.", "zero_of_the_shifts": "The blank only adds HfO₂ to HfO₂, which should shift nothing, yet its vacuum step lies 0.26 ± 0.05 V from that of the stack with no layer, for an unknown cause. So the zero of these shifts is unsure by about that much, and those from the blank were mostly more negative than the measured ones.", "threshold_shift_of_all_cells_V": {"mean": -0.289, "standard_error": 0.073, "cells": 125, "mean_from_the_stack_with_no_layer": -0.028}, "r2SCAN": {"vacuum_step_hafnia_less_silica_eV": -1.263, "slab_gap_eV": 2.334, "highest_filled_state_shares": {"O": 0.96, "Si": 0.0, "Hf": 0.04, "Mo": 0.0, "In": 0.0}, "lowest_empty_state_shares": {"O": 0.37, "Si": 0.0, "Hf": 0.06, "Mo": 0.57, "In": 0.0}, "threshold_shift_V": -0.326, "largest_force_left_eV_per_angstrom": 0.053, "dopants": {"In": {"effective_coordination_number": 4.04, "oxygen_bond_angstrom": 2.071, "share_of_its_oxygens_on_Si": 0.33, "share_of_its_oxygens_on_Hf": 0.44}, "Mo": {"effective_coordination_number": 3.99, "oxygen_bond_angstrom": 1.794, "share_of_its_oxygens_on_Si": 0.12, "share_of_its_oxygens_on_Hf": 0.62}}, "Si_O_Si_bridges": 45, "oxygens_on_one_Si": 6, "O_O_bonds": 0}, "structure_from_the_learned_potentials": {"cell_angstrom": [10.5, 10.5, 30.0], "elements": "O Si O O Si O O O O O O O Si Si O O Si Si O O Si O O O O O O Si Si O Si Si O Si Si Si O Si O O O Si Si O O O O O Si Si O O Si Si O O O O O O Si O O O O Si O O O O Si O O O O Hf O O Hf O O O O O O O Hf O O O O O O Hf O O O O Hf O O O Hf Hf O O Hf Hf O O O O O O O O Hf O Hf O Hf Hf O Hf O Hf O Hf O Hf Hf O Hf O O Hf O Hf Hf O O Hf O Hf O O O O O Mo O O In O O Mo O In Mo Mo O O O Mo O O O O O O O Mo O", "tags": "11101010001001110000010010011111101100010101111100010010000101001011001012222211221111222121212211221211112221111112122212222121211121212221121111111111111111111111111111111", "positions_angstrom": [[2.03, 5.252, 9.765], [2.288, 8.561, 11.838], [0.975, 4.099, 11.91], [10.174, 3.996, 5.053], [6.05, 1.838, 11.533], [6.128, 1.006, 5.531], [5.653, 1.733, 9.963], [4.032, 7.667, 8.154], [0.287, 7.834, 7.369], [8.171, 8.088, 7.718], [5.639, 0.395, 12.145], [9.475, 1.37, 5.444], [5.433, 10.312, 6.425], [3.116, 4.106, 9.317], [9.864, 8.675, 9.736], [8.842, 10.292, 11.497], [9.619, 8.668, 8.118], [2.504, 10.096, 6.687], [2.319, 4.42, 5.431], [2.261, 8.677, 5.884], [0.765, 8.012, 5.824], [6.977, 6.89, 9.846], [1.303, 0.606, 6.314], [10.314, 9.224, 5.214], [8.068, 6.39, 12.274], [5.412, 8.695, 6.108], [7.575, 3.194, 5.355], [9.65, 6.645, 12.432], [5.064, 9.49, 11.59], [4.434, 4.482, 10.186], [6.74, 6.87, 11.455], [8.731, 1.241, 10.778], [10.186, 4.129, 9.628], [4.936, 7.294, 6.85], [4.728, 4.523, 11.762], [0.673, 4.969, 10.566], [6.409, 2.52, 7.657], [6.594, 1.3, 8.718], [6.242, 6.45, 7.297], [2.59, 2.635, 9.67], [8.523, 5.543, 8.277], [10.03, 9.248, 11.262], [10.264, 0.127, 6.098], [8.069, 1.069, 9.297], [10.396, 6.279, 11.046], [5.387, 2.071, 18.426], [5.671, 5.788, 11.99], [6.178, 8.337, 11.865], [9.132, 2.937, 5.761], [0.816, 5.0, 5.685], [6.099, 10.469, 7.908], [2.561, 8.018, 10.317], [6.217, 2.586, 6.032], [9.75, 4.507, 8.15], [1.863, 7.427, 12.896], [9.269, 3.171, 7.365], [0.504, 5.069, 7.283], [4.152, 6.164, 5.974], [0.719, 6.55, 5.121], [4.639, 9.503, 10.008], [3.755, 4.588, 6.204], [2.275, 5.98, 14.958], [2.544, 9.824, 8.279], [3.454, 4.271, 7.768], [10.207, 1.743, 10.628], [7.463, 6.754, 8.29], [5.306, 3.088, 12.234], [7.653, 2.092, 11.658], [3.888, 0.28, 6.284], [4.923, 3.544, 5.706], [3.436, 8.77, 9.176], [9.679, 10.195, 7.561], [9.272, 0.714, 21.274], [2.747, 2.43, 22.927], [0.021, 2.422, 23.122], [4.151, 7.672, 23.417], [2.779, 0.674, 24.878], [8.03, 0.674, 24.878], [1.124, 7.77, 14.901], [2.983, 5.858, 18.734], [0.015, 5.919, 23.126], [8.025, 4.173, 24.893], [5.729, 6.148, 19.553], [4.172, 4.275, 21.286], [0.397, 5.489, 18.612], [8.636, 5.936, 19.413], [9.398, 4.169, 23.418], [2.775, 4.171, 24.888], [0.34, 0.667, 24.937], [1.539, 4.642, 20.73], [2.738, 5.916, 22.93], [8.2, 7.651, 17.144], [7.988, 5.917, 22.932], [3.142, 5.973, 20.806], [7.997, 2.433, 22.932], [0.021, 9.417, 23.118], [6.561, 1.114, 20.442], [3.187, 2.565, 19.382], [1.488, 2.422, 24.51], [8.027, 7.67, 24.883], [3.962, 7.741, 21.315], [5.586, 7.677, 24.947], [4.181, 8.961, 17.368], [9.201, 5.822, 17.465], [8.19, 2.257, 18.677], [6.577, 3.637, 20.7], [4.151, 4.173, 23.417], [6.739, 2.425, 24.514], [5.267, 9.421, 23.125], [2.874, 8.864, 18.836], [8.434, 9.973, 18.981], [7.21, 5.255, 17.125], [10.394, 8.635, 18.479], [9.983, 0.846, 16.966], [9.994, 9.046, 15.698], [0.336, 7.67, 24.942], [2.011, 3.974, 18.79], [5.591, 0.673, 24.94], [9.403, 7.668, 23.414], [5.584, 4.173, 24.946], [6.518, 0.307, 18.525], [4.156, 0.675, 23.413], [2.775, 7.67, 24.885], [6.735, 5.922, 24.517], [5.272, 2.426, 23.124], [4.826, 2.432, 20.502], [5.264, 5.925, 23.131], [2.968, 9.504, 20.798], [2.745, 9.42, 22.929], [10.384, 5.843, 20.62], [1.503, 7.353, 18.168], [2.61, 3.357, 16.952], [1.487, 9.417, 24.51], [4.037, 0.641, 21.229], [7.997, 9.42, 22.93], [8.125, 2.327, 20.849], [0.333, 4.169, 24.944], [9.408, 0.669, 23.412], [6.737, 9.422, 24.512], [1.722, 9.635, 14.322], [9.218, 4.179, 21.283], [1.483, 5.917, 24.514], [4.762, 4.319, 17.56], [9.848, 9.437, 20.426], [9.56, 3.862, 16.696], [4.757, 0.297, 16.944], [1.097, 9.714, 11.527], [3.669, 9.229, 12.375], [4.958, 2.661, 15.591], [4.083, 2.233, 16.943], [2.558, 1.454, 12.905], [2.637, 1.147, 16.0], [7.228, 5.55, 20.938], [2.411, 8.176, 16.467], [0.117, 1.36, 14.384], [5.652, 5.758, 17.796], [1.427, 7.235, 20.356], [1.532, 2.03, 11.251], [8.959, 9.246, 17.121], [9.668, 2.373, 17.695], [0.408, 2.639, 18.908], [9.452, 7.627, 21.293], [0.24, 6.739, 16.517], [1.745, 0.913, 14.429], [7.555, 10.274, 16.708], [5.06, 7.168, 16.843], [1.64, 3.493, 14.432], [9.79, 8.247, 12.533], [3.395, 4.78, 12.7], [1.154, 10.107, 20.575], [10.442, 5.978, 13.72], [1.802, 4.951, 13.614], [5.525, 9.188, 18.838]]}, "structure_after_r2SCAN": {"cell_angstrom": [10.5, 10.5, 30.0], "elements": "O Si O O Si O O O O O O O Si Si O O Si Si O O Si O O O O O O Si Si O Si Si O Si Si Si O Si O O O Si Si O O O O O Si Si O O Si Si O O O O O O Si O O O O Si O O O O Si O O O O Hf O O Hf O O O O O O O Hf O O O O O O Hf O O O O Hf O O O Hf Hf O O Hf Hf O O O O O O O O Hf O Hf O Hf Hf O Hf O Hf O Hf O Hf Hf O Hf O O Hf O Hf Hf O O Hf O Hf O O O O O Mo O O In O O Mo O In Mo Mo O O O Mo O O O O O O O Mo O", "tags": "11101010001001110000010010011111101100010101111100010010000101001011001012222211221111222121212211221211112221111112122212222121211121212221121111111111111111111111111111111", "positions_angstrom": [[2.039, 5.255, 9.752], [2.278, 8.552, 11.826], [0.976, 4.098, 11.884], [10.174, 3.996, 5.053], [6.042, 1.831, 11.536], [6.128, 1.006, 5.531], [5.652, 1.734, 9.964], [4.032, 7.667, 8.154], [0.287, 7.834, 7.369], [8.171, 8.088, 7.718], [5.623, 0.388, 12.143], [9.475, 1.37, 5.444], [5.433, 10.312, 6.425], [3.121, 4.101, 9.314], [9.853, 8.661, 9.734], [8.84, 10.282, 11.501], [9.619, 8.668, 8.118], [2.504, 10.096, 6.687], [2.319, 4.42, 5.431], [2.261, 8.677, 5.884], [0.765, 8.012, 5.824], [6.943, 6.887, 9.832], [1.303, 0.606, 6.314], [10.314, 9.224, 5.214], [8.048, 6.384, 12.224], [5.412, 8.695, 6.108], [7.575, 3.194, 5.355], [9.627, 6.622, 12.369], [5.047, 9.482, 11.59], [4.417, 4.465, 10.216], [6.705, 6.859, 11.436], [8.718, 1.236, 10.791], [10.196, 4.111, 9.619], [4.936, 7.294, 6.85], [4.706, 4.508, 11.792], [0.682, 4.966, 10.54], [6.409, 2.52, 7.657], [6.594, 1.3, 8.718], [6.242, 6.45, 7.297], [2.596, 2.626, 9.644], [8.523, 5.543, 8.277], [10.025, 9.241, 11.25], [10.264, 0.127, 6.098], [8.061, 1.06, 9.31], [10.389, 6.278, 10.991], [5.178, 2.131, 18.301], [5.653, 5.776, 11.995], [6.157, 8.326, 11.86], [9.132, 2.937, 5.761], [0.816, 5.0, 5.685], [6.099, 10.469, 7.908], [2.565, 8.011, 10.31], [6.217, 2.586, 6.032], [9.75, 4.507, 8.15], [1.831, 7.418, 12.865], [9.269, 3.171, 7.365], [0.504, 5.069, 7.283], [4.152, 6.164, 5.974], [0.719, 6.55, 5.121], [4.626, 9.509, 10.011], [3.755, 4.588, 6.204], [2.111, 5.96, 14.958], [2.544, 9.824, 8.279], [3.454, 4.271, 7.768], [10.186, 1.757, 10.654], [7.463, 6.754, 8.29], [5.302, 3.076, 12.252], [7.641, 2.081, 11.673], [3.888, 0.28, 6.284], [4.923, 3.544, 5.706], [3.433, 8.768, 9.171], [9.679, 10.195, 7.561], [8.998, 0.745, 21.136], [2.449, 2.462, 22.786], [-0.277, 2.454, 22.98], [3.853, 7.703, 23.276], [2.481, 0.705, 24.737], [7.733, 0.705, 24.737], [0.939, 7.771, 14.804], [2.722, 5.877, 18.61], [-0.283, 5.95, 22.985], [7.727, 4.204, 24.751], [5.457, 6.186, 19.4], [3.889, 4.288, 21.127], [0.138, 5.536, 18.475], [8.38, 5.976, 19.254], [9.1, 4.2, 23.276], [2.477, 4.202, 24.746], [0.042, 0.699, 24.795], [1.27, 4.681, 20.6], [2.44, 5.948, 22.789], [7.975, 7.701, 16.989], [7.69, 5.948, 22.79], [2.885, 6.003, 20.672], [7.7, 2.464, 22.79], [-0.276, 9.448, 22.977], [6.301, 1.147, 20.308], [2.963, 2.572, 19.136], [1.191, 2.453, 24.368], [7.73, 7.701, 24.741], [3.69, 7.772, 21.184], [5.288, 7.708, 24.806], [3.945, 9.002, 17.244], [8.941, 5.857, 17.309], [7.916, 2.252, 18.519], [6.317, 3.671, 20.557], [3.853, 4.204, 23.275], [6.442, 2.456, 24.373], [4.97, 9.453, 22.984], [2.649, 8.878, 18.716], [8.181, 9.996, 18.848], [6.942, 5.297, 16.998], [10.16, 8.681, 18.347], [9.79, 0.88, 16.855], [9.798, 9.074, 15.571], [0.038, 7.702, 24.801], [1.727, 4.004, 18.666], [5.293, 0.704, 24.798], [9.105, 7.699, 23.273], [5.286, 4.204, 24.804], [6.29, 0.346, 18.368], [3.859, 0.706, 23.272], [2.478, 7.701, 24.743], [6.437, 5.953, 24.376], [4.974, 2.457, 22.983], [4.579, 2.456, 20.345], [4.966, 5.956, 22.99], [2.683, 9.534, 20.669], [2.447, 9.452, 22.788], [10.115, 5.879, 20.482], [1.26, 7.389, 18.051], [2.272, 3.404, 16.83], [1.19, 9.449, 24.368], [3.751, 0.677, 21.074], [7.699, 9.452, 22.788], [7.866, 2.357, 20.702], [0.036, 4.2, 24.802], [9.11, 0.7, 23.27], [6.44, 9.453, 24.37], [1.567, 9.651, 14.258], [8.933, 4.224, 21.14], [1.186, 5.948, 24.372], [4.472, 4.35, 17.414], [9.581, 9.473, 20.291], [9.306, 3.892, 16.576], [4.484, 0.355, 16.865], [1.089, 9.703, 11.505], [3.657, 9.21, 12.381], [4.602, 2.69, 15.514], [3.768, 2.286, 16.897], [2.51, 1.425, 12.894], [2.324, 1.144, 16.017], [6.967, 5.594, 20.771], [2.185, 8.184, 16.361], [-0.046, 1.356, 14.196], [5.373, 5.789, 17.646], [1.167, 7.274, 20.237], [1.534, 2.011, 11.21], [8.745, 9.293, 16.978], [9.416, 2.401, 17.569], [0.104, 2.708, 18.828], [9.172, 7.656, 21.151], [-0.004, 6.766, 16.38], [1.578, 0.924, 14.365], [7.34, 10.329, 16.558], [4.798, 7.193, 16.689], [1.569, 3.434, 14.376], [9.789, 8.224, 12.52], [3.392, 4.766, 12.747], [0.884, 10.153, 20.415], [10.386, 5.934, 13.647], [1.757, 4.91, 13.603], [5.326, 9.204, 18.67]]}, "run_times": ["melt and quench of 2 cells with the learned potential PET-MAD, 64 runs (173 atoms): 3,303 to 6,552 s each on 4 vCPUs (AMD EPYC).", "r²SCAN relaxation, 128 runs (173 atoms): 122 to 1,024 s each on 16 vCPUs (AMD EPYC, Intel Xeon).", "HSE06 single point, 3 runs (173 atoms): 577 to 1,211 s each on 16 vCPUs (AMD EPYC, Intel Xeon)."]}